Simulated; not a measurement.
{"formula": "AgNb2PS10", "space_group": "C2/c", "property": "surface energy and band edges", "of": {"face": "(3 1 0)", "termination": "S, with S at 0.14 Å, S at 0.38 Å, S at 0.51 Å, AgPS3 (out of Ag2Nb2PS7) at 0.97 Å, S at 1.44 Å, S (out of Nb2S3) at 1.72 Å, Nb2S2 (out of Nb2S3) at 2.04 Å, AgNb2S4 (out of Ag2Nb2PS7) at 2.86 Å and P at 4.12 Å beneath it as cut"}, "method": {"name": "r²SCAN+rVV10 on a slab", "program": "dft"}, "notes": ["The cut isn't flat, but goes round some atoms.", "The slab is bare and stoichiometric. A learned potential (PET-OMat) chose its cut and starting positions, from which r²SCAN+rVV10 relaxed it.", "The remaining notes are on the crystal's structure and ground state.", "r²SCAN+rVV10 puts Cu's and Ag's filled d levels too high, so such a compound's gap is typically 0.6 to 1.1 eV too narrow, and can close."], "caution": "Some of these results are doubtful; see the notes after them.", "structure": {"cell": {"a": 24.162, "b": 7.727, "c": 12.95, "beta": 95.42}, "sites": [["Ag", "8f", 0.055, 0.0227, 0.0871], ["Nb", "8f", 0.1375, 0.4348, 0.2127], ["Nb", "8f", 0.1397, 0.4443, 0.5045], ["P", "8f", 0.0966, 0.109, 0.3605], ["S", "8f", 0.0418, 0.0842, 0.8748], ["S", "8f", 0.0626, 0.3836, 0.0646], ["S", "8f", 0.0647, 0.3572, 0.3483], ["S", "8f", 0.0656, 0.3709, 0.6262], ["S", "8f", 0.1364, 0.0913, 0.2268], ["S", "8f", 0.1522, 0.1144, 0.4895], ["S", "8f", 0.156, 0.344, 0.8586], ["S", "8f", 0.2106, 0.3582, 0.0987], ["S", "8f", 0.2105, 0.452, 0.3709], ["S", "8f", 0.2141, 0.3914, 0.6447]], "relaxed_in": "r²SCAN+rVV10", "starting_structure": "a calculated one from the Materials Project", "slab": {"atoms": 112, "thickness_A": 11.1, "surface_cell": {"a": 12.95, "b": 16.74, "gamma": 93.9}}}, "values": {"surface_energy_J_per_m2": null, "ionisation_energy_eV": null, "electron_affinity_eV": null}, "ground_state": {"method": "r²SCAN+rVV10", "program": "dft", "energy_above_hull_meV_per_atom": 0, "magnetic_order": "none"}, "notes_on_the_results": {"notes": ["More than 3.5 Å below the face, neighbouring atoms move 0.5 Å against each other as the slab relaxes, so it may no longer be a piece of this crystal. So its figures are unreliable, and none is given as a value.", "The cut breaks 3.7 Ag–S (2.78 to 2.97 Å) bonds per nm², besides 1.8 Ag–S (3.09 Å) contacts, for the two new faces together."], "on_the_method": {"known_error": "None applies, since it gives no value."}}, "run_times": {"this_property": ["The learned potential PET-OMat, first guess at the structure, which DFT may not use (56 atoms): 15 s on 4 vCPUs (AMD EPYC).", "The learned potential PET-OMat, screening and relaxations of candidate slabs, 4 runs: from 3.4 min (at most 128 atoms, 1 face) to 11 min (at most 128 atoms, 12 faces) on 16 vCPUs (AMD EPYC), summing to 23 min.", "r²SCAN+rVV10 relaxation in a fixed cell, 7 runs (cell with vacuum): from 44 s (56 atoms, 6 k-points, 6 steps) to 3.0 min (168 atoms, 4 k-points, 7 steps) on 16 vCPUs (AMD EPYC), summing to 11 min.", "r²SCAN+rVV10 single point, 13 runs: from 12 s (56 atoms, 2 k-points, cell with vacuum) to 1.9 min (168 atoms, 4 k-points, cell with vacuum) on 16 vCPUs (AMD EPYC), summing to 8.2 min.", "r²SCAN+rVV10 single point with band energies, 5 runs: from 13 s (56 atoms, 9 k-points, bands at 1 k-point) to 4.8 min (168 atoms, 4 k-points, bands at 14 k-points, cell with vacuum) on 16 vCPUs (AMD EPYC), summing to 8.8 min.", "HSE06 single point with band energies (56 atoms, 6 k-points, bands at 2 k-points): 42 s on 32 vCPUs (AMD EPYC).", "HSE06 single point, 3 runs (cell with vacuum): from 44 s (56 atoms, 2 k-points) to 90 s (112 atoms, 1 k-point) on 16 vCPUs (AMD EPYC), summing to 3.0 min.", "Together these used 15 vCPU-hours.", "These runs were for 4 cuts of its faces together."]}}